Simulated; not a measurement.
{"material": "La2Pd2In", "space_group": "P4/mbm (127)", "method": "Plane-wave PAW DFT in our DFT code, on a perfect, fully ordered crystal, which may really be disordered, or stable only at another pressure or temperature. The main method, r²SCAN, relaxed it at 0 K within its space group, and searched its primitive cell for a lower electronic or magnetic state. Its Fermi surface is in r²SCAN, PBEsol, LAK (the meta-GGA of Lebeda, Aschebrock and Kümmel), HSE06 and r²SCAN with spin–orbit coupling, all from that structure and any moments, with no further search. Spin–orbit coupling is left out unless it's named. The interpolated bands were cut into sheets at a row of energies, for a thermal mean at 295 K, and Chambers's formula was summed over the electrons' semiclassical orbits on them, without magnetic breakdown. Except in any section on phonons, the scattering isn't calculated. Every state is assumed to have either the same mean free path λ or the same relaxation time, whose size then cancels from the weak-field Hall coefficient. In r²SCAN, PBEsol, LAK, HSE06 and r²SCAN with spin–orbit coupling the sheets are the program's coarser ones, since the run with the usual ones failed. The Hall tensors for assumed scattering in r²SCAN, PBEsol, LAK, HSE06 and r²SCAN with spin–orbit coupling, at 295 K, and any bands' parts of them, come instead from further runs, in which our own code summed the weak-field limit of Chambers's formula over the sheets' triangles, with no orbits. Those sheets were cut at the usual accuracy.", "definitions": "The Hall tensor R is that of E = (R B) × J, and is negative for electrons. Its mean is a third of its trace. The Hall density is 1/|eR|, from that mean, and counts the carriers only for a single round pocket. ρλ is the resistivity times an equal path, and its mean is that of the mean conductivity. The Hall mobility is the size of the mean R over the mean resistivity, so in an anisotropic metal it mixes directions. It's left out where the anisotropy is extreme, or puts it above the mobility for every choice of axes. The ballistic conductance is per area of the named plane. x lies along a, y in the plane of a and b, and z at right angles to both.", "tests": "Our tests, as shares of a Hall tensor's largest component (or of 0.5e-10 m³/C, if that is more), for assumed scattering: in the main method, finer meshes and sheets moved about 4,000 metals' tensors at 0 K by a median 0.3%, about one in 100 by over 10%, and the worst by 56%. Our own sum over the triangles stands in for the orbits where the usual sheets failed, where ρλ differs over tenfold between directions, or where the tensors at 0 and 295 K lie very far apart. In PBEsol, VASP with BoltzTraP2 repeated 131 cells of up to 8 atoms within a median 2.5% for equal paths and 5% for equal times, though a tenth were over about 20% off, and the worst 73%. The finer settings moved the mean transverse magnetoresistance at 100 T nm by a median 0.3% of itself and up to 20%, where it's over 0.001%. HSE06's k-mesh is twice as coarse as the others', and neither it nor the phonons' meshes were tested.", "lab_check": "Our Hall coefficients missed their lab check, which was fixed beforehand for equal paths. In 15 nonmagnetic compounds at room temperature, two of them silicides and none an aluminide, the main method's differed from the measured ones by a median 59%, with one sign wrong, and 5 of 14 elements' signs were wrong too. For equal times the compounds' differed by 57%, with no sign wrong. With the phonons' own scattering they differed by 39%, with no sign wrong, in the 14 that gave a value. Most of the measurements are of films or were read off figures, and three doubtful ones were left out. Other studies of three of our worst misses, which we looked for only afterwards, differ from those used by up to tenfold and lie nearer to ours, so these figures may overstate our errors up to twofold.", "series": ["Crystals in P4/mbm with 2 In, 4 Pd and 4 X in the primitive cell: Hall coefficients", "Crystals in P4/mbm with 2 In, 4 La and 4 X in the primitive cell: Hall coefficients"], "doubts": ["Some of these results are doubtful; see the notes after them."], "with_the_phonons'_scattering": "Its phonons weren't calculated, so its stability is unchecked too.", "Hall_coefficient_at_295_K_for_assumed_scattering_1e-10_m3_C": {"r²SCAN": {"equal_mean_free_paths": {"field along a": 1.02, "field along c": 2.68, "mean": 1.57}, "equal_relaxation_times": {"field along a": -1.4, "field along c": -1.08, "mean": -1.3}}, "PBEsol": {"equal_mean_free_paths": {"field along a": 0.71, "field along c": 2.97, "mean": 1.47}, "equal_relaxation_times": {"field along a": -1.64, "field along c": -0.299, "mean": -1.19}}, "LAK": {"equal_mean_free_paths": {"field along a": 0.61, "field along c": 2.21, "mean": 1.14}, "equal_relaxation_times": {"field along a": -1.0, "field along c": -0.885, "mean": -0.965}}, "HSE06": {"equal_mean_free_paths": {"field along a": 1.76, "field along c": 2.88, "mean": 2.13}, "equal_relaxation_times": {"field along a": 0.1, "field along c": 0.059, "mean": 0.087}}, "r²SCAN with spin–orbit coupling": {"equal_mean_free_paths": {"field along a": 0.897, "field along c": 3.2, "mean": 1.67}, "equal_relaxation_times": {"field along a": -1.46, "field along c": -0.936, "mean": -1.29}}}, "its_mean_for_equal_paths": {"sign": "All 5 methods with a value have it positive, though they share that assumption.", "range_across_methods_1e-10_m3_C": 0.99, "as_percent_of_their_mean_size": 62.0, "equal_times_give_the_opposite_sign_in": ["r²SCAN", "PBEsol", "LAK", "r²SCAN with spin–orbit coupling"]}, "from_that_mean": {"HSE06": {"sign": "as of holes", "Hall_density_1e22_per_cm3": 2.93, "Hall_density_per_atom": 0.728, "Hall_mobility_for_each_nm_of_path_cm2_V_s": 1.09}}, "by_band_in_r²SCAN_for_equal_paths": {"about": "The bands near the Fermi level, upwards in energy, but for those with next to no part. Two that a screw axis sticks together on a face of the zone count as one.", "bands": [{"percent_of_the_conductivity": 23.7, "part_of_the_mean_Hall_coefficient_1e-10_m3_C": 3.07}, {"percent_of_the_conductivity": 55.3, "part_of_the_mean_Hall_coefficient_1e-10_m3_C": 1.05}, {"percent_of_the_conductivity": 20.9, "part_of_the_mean_Hall_coefficient_1e-10_m3_C": -2.54}, {"percent_of_the_conductivity": 0.0, "part_of_the_mean_Hall_coefficient_1e-10_m3_C": -0.01}]}, "magnetoresistance": {"about": "The rise of the resistivity in a field, in % and to no finer than 0.001, for equal paths. It depends only on the field times the path. A mean is over fields and currents along x, y and z. These values have no lab check.", "transverse_mean": {"r²SCAN": {"100 T nm": 3.8, "1000 T nm": 75.0}, "PBEsol": {"100 T nm": 3.9, "1000 T nm": 78.0}, "LAK": {"100 T nm": 3.9, "1000 T nm": 74.0}, "HSE06": {"100 T nm": 4.1, "1000 T nm": 81.0}, "r²SCAN with spin–orbit coupling": {"100 T nm": 4.1, "1000 T nm": 87.0}}, "longitudinal_mean": {"r²SCAN": {"100 T nm": 1.8, "1000 T nm": 26.0}, "PBEsol": {"100 T nm": 1.8, "1000 T nm": 28.0}, "LAK": {"100 T nm": 1.8, "1000 T nm": 26.0}, "HSE06": {"100 T nm": 1.6, "1000 T nm": 24.0}, "r²SCAN with spin–orbit coupling": {"100 T nm": 1.5, "1000 T nm": 21.0}}, "in_r²SCAN_at_100_T_nm": {"field along x": {"current along x": 2.2, "current along y": 4.7, "current along z": 2.0}, "field along y": {"current along x": 4.7, "current along y": 2.2, "current along z": 2.0}, "field along z": {"current along x": 4.7, "current along y": 4.7, "current along z": 0.9}}}, "Fermi_surface": {"r²SCAN": {"rho_lambda_1e-16_ohm_m2": {"along a": 18.1, "along c": 17.8, "mean": 18.0}, "mean_speed_1e5_m_s": 4.43, "ballistic_conductance_1e15_S_m2": {"(001)": 0.392, "(100)": 0.401, "(110)": 0.404, "(101)": 0.413, "(111)": 0.423}}, "PBEsol": {"rho_lambda_1e-16_ohm_m2": {"along a": 18.9, "along c": 17.6, "mean": 18.4}, "mean_speed_1e5_m_s": 4.08, "ballistic_conductance_1e15_S_m2": {"(001)": 0.396, "(100)": 0.393, "(110)": 0.387, "(101)": 0.412, "(111)": 0.416}}, "LAK": {"rho_lambda_1e-16_ohm_m2": {"along a": 18.9, "along c": 19.4, "mean": 19.1}, "mean_speed_1e5_m_s": 4.43, "ballistic_conductance_1e15_S_m2": {"(001)": 0.364, "(100)": 0.385, "(110)": 0.384, "(101)": 0.386, "(111)": 0.396}}, "HSE06": {"rho_lambda_1e-16_ohm_m2": {"along a": 19.8, "along c": 18.8, "mean": 19.5}, "mean_speed_1e5_m_s": 5.04, "ballistic_conductance_1e15_S_m2": {"(001)": 0.367, "(100)": 0.367, "(110)": 0.37, "(101)": 0.386, "(111)": 0.395}}, "r²SCAN with spin–orbit coupling": {"rho_lambda_1e-16_ohm_m2": {"along a": 19.2, "along c": 17.6, "mean": 18.6}, "mean_speed_1e5_m_s": 4.34, "ballistic_conductance_1e15_S_m2": {"(001)": 0.389, "(100)": 0.381, "(110)": 0.385, "(101)": 0.408, "(111)": 0.416}}}, "at_0_K": {"Hall_coefficient_1e-10_m3_C": {"r²SCAN": {"equal_mean_free_paths": {"field along a": 1.76, "field along c": 0.018, "mean": 1.18}, "equal_relaxation_times": {"field along a": -1.53, "field along c": -1.18, "mean": -1.42}}}, "largest_change_of_a_component_with_finer_meshes_and_sheets_in_r²SCAN": {"equal_mean_free_paths": {"1e-10_m3_C": 0.003, "percent_of_the_largest_component": 0.2}, "equal_relaxation_times": {"1e-10_m3_C": 0.002, "percent_of_the_largest_component": 0.1}}}, "copper_calculated_likewise": {"Hall_coefficient_at_295_K_1e-10_m3_C": {"with_the_phonons'_scattering": {"r²SCAN": -0.399, "PBEsol": -0.389, "RPBE": -0.477}, "equal_mean_free_paths": {"r²SCAN": -0.357, "PBEsol": -0.358, "LAK": -0.35, "HSE06": -0.375}, "equal_relaxation_times": {"r²SCAN": -0.452, "PBEsol": -0.453, "LAK": -0.444, "HSE06": -0.472}}, "transverse_magnetoresistance_at_100_T_nm_percent": {"r²SCAN": 0.027, "PBEsol": 0.027, "LAK": 0.027, "HSE06": 0.028}}, "structure_in_r²SCAN": {"conventional_cell": {"lengths_A": [7.9212, 7.9212, 3.9631], "angles_deg": [90.0, 90.0, 90.0]}, "primitive_vectors_A": [[7.9212, 0.0, 0.0], [0.0, 7.9212, 0.0], [0.0, 0.0, 3.9631]], "fractional_sites": [["La", 0.1771, 0.6771, 0.0], ["La", 0.8229, 0.3229, 0.0], ["La", 0.3229, 0.1771, 0.0], ["La", 0.6771, 0.8229, 0.0], ["Pd", 0.3725, 0.8725, 0.5], ["Pd", 0.6275, 0.1275, 0.5], ["Pd", 0.1275, 0.3725, 0.5], ["Pd", 0.8725, 0.6275, 0.5], ["In", 0.0, 0.0, 0.5], ["In", 0.5, 0.5, 0.5]]}, "notes_on_the_results": {"doubts": ["In HSE06 the program warned of a possible lower state, with a gap or unpaired spins, though true metals can get that warning too. None was searched for.", "The mean Hall coefficient's sign depends on the scattering: r²SCAN's for equal paths is the opposite of that for equal times, and so may be wrong.", "In r²SCAN its bands' parts of the mean Hall coefficient for equal paths nearly cancel, so unequal scattering could change even its sign."]}, "run_times": ["r²SCAN relaxation of the crystal, with a search for lower electronic states, in our DFT code (10 atoms): 105 s on 32 vCPUs (AMD EPYC).", "r²SCAN Fermi sheets at 295 K, with their orbits in a magnetic field, in our DFT code, in which at least one calculation stopped for want of memory: 89 s on 16 vCPUs (Intel Xeon).", "r²SCAN Fermi sheets at 295 K, with their orbits in a magnetic field, in our DFT code (10 atoms): 42 s on 16 vCPUs (AMD EPYC).", "r²SCAN Fermi sheets at 0 K, with their orbits in a magnetic field, in our DFT code, 2 runs (10 atoms): 28 to 78 s each on 16 vCPUs (AMD EPYC, Intel Xeon).", "PBEsol Fermi sheets at 295 K, with their orbits in a magnetic field, in our DFT code, in which at least one calculation stopped for want of memory: 67 s on 16 vCPUs (AMD EPYC).", "PBEsol Fermi sheets at 295 K, with their orbits in a magnetic field, in our DFT code (10 atoms): 123 s on 16 vCPUs (Intel Xeon).", "LAK Fermi sheets at 295 K, with their orbits in a magnetic field, in our DFT code, in which at least one calculation stopped for want of memory: 67 s on 16 vCPUs (AMD EPYC).", "LAK Fermi sheets at 295 K, with their orbits in a magnetic field, in our DFT code (10 atoms): 58 s on 16 vCPUs (Intel Xeon).", "HSE06 Fermi sheets at 295 K, with their orbits in a magnetic field, in our DFT code, in which at least one calculation stopped for want of memory: 100 s on 16 vCPUs (AMD EPYC).", "HSE06 Fermi sheets at 295 K, with their orbits in a magnetic field, in our DFT code (10 atoms): 47 s on 16 vCPUs (AMD EPYC).", "r²SCAN with spin–orbit coupling Fermi sheets at 295 K, with their orbits in a magnetic field, in our DFT code, in which at least one calculation stopped for want of memory: 356 s on 16 vCPUs (AMD EPYC).", "r²SCAN with spin–orbit coupling Fermi sheets at 295 K, with their orbits in a magnetic field, in our DFT code (10 atoms): 151 s on 16 vCPUs (AMD EPYC).", "r²SCAN Fermi sheets at 295 K, for the sum over their triangles, in our DFT code (10 atoms): 587 s on 16 vCPUs (Intel Xeon).", "PBEsol Fermi sheets at 295 K, for the sum over their triangles, in our DFT code (10 atoms): 201 s on 16 vCPUs (AMD EPYC).", "LAK Fermi sheets at 295 K, for the sum over their triangles, in our DFT code (10 atoms): 305 s on 16 vCPUs (AMD EPYC).", "HSE06 Fermi sheets at 295 K, for the sum over their triangles, in our DFT code (10 atoms): 594 s on 16 vCPUs (Intel Xeon).", "r²SCAN with spin–orbit coupling Fermi sheets at 295 K, for the sum over their triangles, in our DFT code (10 atoms): 2,434 s on 16 vCPUs (Intel Xeon)."]}